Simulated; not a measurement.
{"formula": "Na2FeSnF6", "space_group": "P1", "property": "magnetic ordering temperature, exchange couplings and magnons", "method": {"name": "r²SCAN+U (U = 2.5 eV on Fe) fit to collinear orders' energies, with a classical Monte Carlo", "program": "The DFT code and UppASD 6.0.2", "known_error": "On oxides and fluorides with a U it was mostly too low, and came within a quarter of the measured ordering temperature for 7 of 9 in our first test but only 1 of 11 in a second, where it gave 0.1 to 2 times the measured one, and it was far too high for a ferromagnetic iodide."}, "notes": ["These values belong to the calculated collinear order, which may well not be the real one, and another order would have others.", "The couplings are from the energies of collinear orders, with the relaxed crystal held. 26 runs were made, in cells of up to 40 atoms. The k-meshes have 16 to 36 points.", "The model leaves out anisotropy, which can hold a collinear order against a small gain.", "The Curie–Weiss temperature is much rougher than an ordering temperature, and can have the wrong sign where couplings compete.", "A coupling's neighbours are the number of such pairs that an atom of its first site has, on average.", "With the same couplings, quantum spins S would have mean-field and Curie–Weiss temperatures (S + 1)/S times as large as these classical ones.", "With a U the couplings and magnons may still be too strong. Classical spins order too low, which can hide that in the temperature.", "The values leave out spin–orbit coupling.", "The remaining notes are on the crystal's structure and ground state.", "In our tests on five chlorides and bromides, the gap in r²SCAN with a U was up to 1.5 eV too narrow. We have tested no fluoride, whose gap may be several eV too narrow.", "r²SCAN+U can choose the wrong magnetic order, or give one to a crystal that really has none.", "With a U, an order of the d orbitals can distort a crystal far more than it really does."], "caution": "Some of these results are doubtful; see the notes after them.", "structure": {"cell": {"a": 5.779, "b": 5.784, "c": 5.852, "alpha": 60.68, "beta": 61.03, "gamma": 60.22}, "sites": [["Na", "1a", 0, 0, 0], ["Na", "1a", 0.4935, 0.4889, 0.5208], ["Fe", "1a", 0.7873, 0.7859, 0.6427], ["Sn", "1a", 0.2754, 0.2688, 0.1848], ["F", "1a", 0.0482, 0.6684, 0.8486], ["F", "1a", 0.1685, 0.6165, 0.3487], ["F", "1a", 0.4185, 0.0628, 0.8529], ["F", "1a", 0.6241, 0.8525, 0.3672], ["F", "1a", 0.6508, 0.4174, 0.86], ["F", "1a", 0.8549, 0.1653, 0.3514]], "relaxed_in": "r²SCAN+U (U = 2.5 eV on Fe)", "starting_structure": "a calculated one from the Alexandria database"}, "values": {"curie_temperature_K": null, "mean_field_temperature_K": null, "curie_weiss_temperature_K": 0.1, "model_keeps_the_order": false, "magnon_bandwidth_meV": null, "mean_spins_with_what_they_induce_μB": {"Fe": 4.0}, "chief_couplings": [{"pair": "Fe–Fe", "distance_Å": 5.78, "neighbours": 4, "J_meV": 0.0}, {"pair": "Fe–Fe", "distance_Å": 5.8, "neighbours": 2, "J_meV": 0.0}, {"pair": "Fe–Fe", "distance_Å": 5.85, "neighbours": 2, "J_meV": 0.04}, {"pair": "Fe–Fe", "distance_Å": 5.88, "neighbours": 2, "J_meV": 0.04}, {"pair": "Fe–Fe", "distance_Å": 5.91, "neighbours": 2, "J_meV": 0.02}, {"pair": "Fe–Fe", "distance_Å": 8.22, "neighbours": 2, "J_meV": -0.04}, {"pair": "Fe–Fe", "distance_Å": 8.27, "neighbours": 4, "J_meV": -0.03}]}, "ground_state": {"method": "r²SCAN+U", "program": "dft", "energy_above_hull_meV_per_atom": 86, "magnetic_order": "ferromagnetic", "kind_of_order_is_decided_in_this_method": false}, "notes_on_the_results": {"notes": ["They are fitted to E = −Σ J e·e over pairs of unit vectors, so a positive J favours parallel spins. There are 9 couplings, out to 8.3 Å, which take in those of longer bonds. The fit misses the energies by 0.00 meV per spin, where those energies span 0.30 meV per spin. One of the orders lies 0.14 meV per spin below the calculated order.", "All of one atom's couplings add up to: Fe +0.03 meV.", "Cooled in UppASD, the model ends in another collinear order, 0.14 meV per spin below this order. That gain is 91.3% of the cooled state's energy. In that state the Fe–Fe pairs at 8.22 Å that are parallel in this order have a mean cosine of −1.00, and the Fe–Fe pairs at 8.27 Å that are parallel in this order have a mean cosine of −1.00.", "In a classical Monte Carlo (UppASD) the cooled state orders at 0.94 K, against 1.2 K in mean field. Since that state isn't the collinear order that was calculated, neither of its temperatures is given as a value.", "The remaining notes are on the crystal's structure and ground state.", "The crystal's relaxation began in space group R3 with 10 atoms in the primitive cell, and didn't keep that symmetry.", "The magnetic order is undecided, since the lowest states are too close to rank with confidence.", "The gap depends on the order: in r²SCAN+U and on the same k-points, another state, with opposed spins and no net moment, has a gap that is 0.09 eV wider."]}, "run_times": {"this_property": ["r²SCAN+U single point, 26 runs (spin-polarised): from 6 s (20 atoms, 32 k-points) to 35 s (40 atoms, 3×3×3 k-mesh) on 16 vCPUs (AMD EPYC), summing to 5.5 min.", "UppASD, classical Heisenberg Monte Carlo temperature scan with the model's ground state (1 spin and 9 couplings per cell, supercells of some thousands of spins): 31 s on 16 vCPUs (AMD EPYC).", "Together these used 97 vCPU-minutes."]}}